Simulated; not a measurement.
{"formula": "Ti5Pd5Pt2", "space_group": "C2/m", "property": "plasma frequency and Fermi velocity", "method": {"name": "r²SCAN", "program": "The DFT code and BoltzTraP2 26.3.1", "known_error": "In our tests on 28 metals, its plasma frequencies missed the measured ones by 13% in the median and were mostly too high, most of all in the magnets Fe and FeSn, at 1.7 and 2.6 times the measured."}, "notes": ["BoltzTraP2 interpolated the bands from 765 irreducible k-points. The sums over the Fermi surface are at 300 K, without spin–orbit coupling. The plasma frequency is Drude's, unscreened. All electrons are taken to have one mean free path λ, which isn't calculated. Correlations that make electrons heavier are left out."], "values": {"plasma_frequency_eV": 2.67, "rms_fermi_velocity_1e5_m_per_s": 2.35, "resistivity_times_mean_free_path_1e-16_ohm_m2": 17.5, "lowest_plasma_frequency_eV": 2.08, "highest_plasma_frequency_eV": 3.27, "resistivity_times_mean_free_path_along_best_axis_1e-16_ohm_m2": 11.3, "resistivity_times_mean_free_path_along_worst_axis_1e-16_ohm_m2": 27.7}, "structure": {"cell": {"a": 12.03, "b": 3.748, "c": 8.999, "beta": 114.44}, "sites": [["Ti", "2a", 0, 0, 0], ["Ti", "4i", 0.154, 0, 0.4843], ["Ti", "4i", 0.258, 0, 0.2359], ["Pd", "2d", 0, 0.5, 0.5], ["Pd", "4i", 0.3435, 0, 0.0016], ["Pd", "4i", 0.4068, 0, 0.7426], ["Pt", "4i", 0.0856, 0, 0.745]], "relaxed_in": "r²SCAN", "starting_structure": "a calculated one from the Alexandria database"}, "ground_state": {"method": "r²SCAN", "program": "dft", "energy_above_hull_meV_per_atom": 100, "magnetic_order": "none"}, "notes_on_the_results": {"notes": ["The plasma frequency is 3.27 eV along b, 2.52 at 13° from c and 2.08 at 13° from the normal to the bc plane, with a root mean square of 2.67. On their own k-mesh, these sums have 0.76 states per eV and atom at the Fermi level.", "The resistivity times λ is 11.3 × 10⁻¹⁶ Ω m² along b, 21.2 at 19° from c and 27.7 at 19° from the normal to the bc plane, with a harmonic mean of 17.5."]}, "run_times": {"this_property": ["r²SCAN single point with band energies, 5 runs (12 atoms, 288 k-points): from 21 s (bands at 125 k-points) to 65 s (bands at 320 k-points) on 16 vCPUs (Intel Xeon), summing to 4.0 min.", "BoltzTraP2, band interpolation and Boltzmann transport, 3 runs (12 atoms, 8 bands): from 4 s (125 irreducible k-points) to 5 s (765 irreducible k-points) on 4 vCPUs (AMD EPYC), summing to 13 s.", "Together these used 64 vCPU-minutes."]}}